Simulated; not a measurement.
{"formula": "PtZn", "space_group": "P4/mmm", "property": "plasma frequency and Fermi velocity", "method": {"name": "r²SCAN", "program": "The DFT code and BoltzTraP2 26.3.1", "known_error": "In our tests on 28 metals, its plasma frequencies missed the measured ones by 13% in the median and were mostly too high, most of all in the magnets Fe and FeSn, at 1.7 and 2.6 times the measured."}, "notes": ["BoltzTraP2 interpolated the bands from 567 irreducible k-points. The sums over the Fermi surface are at 300 K, without spin–orbit coupling. The plasma frequency is Drude's, unscreened. All electrons are taken to have one mean free path λ, which isn't calculated. Correlations that make electrons heavier are left out."], "caution": "The crystal's structure or ground state is in some doubt; see the notes after the results.", "values": {"plasma_frequency_eV": 7.58, "rms_fermi_velocity_1e5_m_per_s": 12.2, "resistivity_times_mean_free_path_1e-16_ohm_m2": 10.7, "lowest_plasma_frequency_eV": 6.82, "highest_plasma_frequency_eV": 8.92, "resistivity_times_mean_free_path_along_best_axis_1e-16_ohm_m2": 8.02, "resistivity_times_mean_free_path_along_worst_axis_1e-16_ohm_m2": 13.0}, "structure": {"cell": {"a": 2.855, "c": 3.471}, "sites": [["Pt", "1a", 0, 0, 0], ["Zn", "1d", 0.5, 0.5, 0.5]], "relaxed_in": "r²SCAN", "starting_structure": "a measured one from the Crystallography Open Database"}, "ground_state": {"method": "r²SCAN", "program": "dft", "energy_above_hull_meV_per_atom": 0, "magnetic_order": "none"}, "notes_on_the_results": {"notes": ["The plasma frequency is 6.82 eV in the ab plane and 8.92 along c, with a root mean square of 7.58.", "The resistivity times λ is 13.0 × 10⁻¹⁶ Ω m² in the ab plane and 8.02 along c, with a harmonic mean of 10.7.", "The remaining notes are on the crystal's structure and ground state.", "Learned potentials relaxed some other structures of this formula and put them higher, and DFT didn't calculate them, so one may still be lower."]}, "run_times": {"this_property": ["r²SCAN single point with band energies, 3 runs (2 atoms, 1,536 k-points): from 4 s (bands at 567 k-points) to 7 s (bands at 245 k-points) on 4 vCPUs, summing to 17 s.", "BoltzTraP2, band interpolation and Boltzmann transport, 2 runs (2 atoms, 3 bands): 5 s (245 irreducible k-points) and 7 s (567 irreducible k-points) on 4 vCPUs (Intel Xeon).", "Together these used 1.9 vCPU-minutes."]}}